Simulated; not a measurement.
{"formula": "Zr5Ga4", "space_group": "P6_3/mcm", "property": "relaxed structure and formation energy", "method": {"name": "r²SCAN", "program": "dft", "known_error": "On alloys and other crystals with few anions or none in our tests, it missed measured formation enthalpies by 0.05 eV per atom and volumes by 1.5% on average. Its competing phases and elements may have used one too. Put on one zero, their energies agreed within 0.13 meV per atom in nine of ten, but about one magnetic run in fifty ended in another state."}, "notes": ["A learned potential took the relaxation's first steps, and DFT finished it. No distortion of lower symmetry was looked for, except any that an order of spins or orbitals brings, so the crystal may be unstable against one.", "The hull is built from a list of measured and predicted phases of these elements, in the same method. Most of those were relaxed by a learned potential and then loosely by DFT, which in a few left the potential's cell as it was.", "In our tests the cohesive energies of 22 transition metals missed by 0.4 eV per atom on average, and a compound carries its elements' errors in proportion.", "The states at the Fermi level are averaged over about 0.1 eV.", "A label such as Zr1 counts that element's sites, in the structure's order.", "The formation energy is relative to ω-Zr (lower in r²SCAN than its usual form) and α-Ga.", "Our list of phases has no other structure of this formula, so none was compared."], "caution": "Some of these results are doubtful; see the notes after them.", "values": {"formation_energy_eV_per_atom": -0.617, "energy_above_hull_meV_per_atom": 49, "cohesive_energy_eV_per_atom": 5.04, "band_gap_eV": 0.0, "states_at_fermi_level_per_eV_per_atom": 0.85, "unenhanced_sommerfeld_coefficient_mJ_per_K2_per_mol_of_atoms": 2.01, "density_g_per_cm3": 6.97, "volume_Å3_per_atom": 19.45, "magnetic_order": "antiferromagnetic", "kind_of_order_is_decided_in_this_method": true, "net_moment_μB_per_formula_unit": 0.0, "dimensions_of_bonding": 3, "is_polar": false, "nearest_neighbours_Å": {"Zr–Ga": 2.71, "Zr–Zr": 2.88}, "neighbours": {"Zr1": "8 Zr (2 at 2.88 and 6 at 3.39 Å) and 6 Ga at 2.99 Å", "Zr2": "7 Ga at 2.71 to 3.01 Å and 8 Zr (4 at 3.39 and 4 at 3.69 Å)", "Ga1": "6 Zr at 2.71 Å and 2 Ga at 2.88 Å", "Ga2": "9 Zr at 2.84 to 3.01 Å"}, "lowest_mixture_of_other_formulas": [{"formula": "Zr3Ga2", "space_group": "P4/mbm", "share_of_atoms": 0.556, "formation_energy_eV_per_atom": -0.619, "structure_is_from": "the Materials Project"}, {"formula": "ZrGa", "space_group": "I4_1/amd", "share_of_atoms": 0.444, "formation_energy_eV_per_atom": -0.724, "structure_is_from": "the Materials Project"}], "energy_above_that_mixture_meV_per_atom": 49}, "structure": {"cell": {"a": 8.378, "c": 5.759}, "sites": [["Zr", "4d", "1/3", "2/3", 0], ["Zr", "6g", 0.2746, 0, 0.25], ["Ga", "2b", 0, 0, 0], ["Ga", "6g", 0.6206, 0, 0.25]], "relaxed_in": "r²SCAN", "before_relaxation": {"source": "a calculated one from the Materials Project", "space_group": "P6_3/mcm", "cell": {"a": 8.376, "c": 5.755}, "sites": [["Zr", "4d", "1/3", "2/3", 0], ["Zr", "6g", 0.2755, 0, 0.25], ["Ga", "2b", 0, 0, 0], ["Ga", "6g", 0.6204, 0, 0.25]]}}, "notes_on_the_results": {"notes": ["The relaxed crystal is itself among the listed phases, one from the Materials Project, and the Materials Project or the COD lists a sample in its space group.", "Only some starts reach its moments, and DFT often gives such a metal moments that the real one lacks, so this one's may not be real."]}, "run_times": {"relaxation_and_ground_state": ["r²SCAN single point, 24 runs: from 15 s (18 atoms, 150 k-points, light settings) to 6.0 min (36 atoms, 108 k-points, spin-polarised, light settings) on 4 vCPUs, summing to 41 min.", "r²SCAN single point (36 atoms, 75 k-points, spin-polarised, light settings): 27 s on 16 vCPUs (AMD EPYC).", "r²SCAN single point (36 atoms, 180 k-points, spin-polarised): 8 s on one H100 GPU.", "r²SCAN relaxation, 2 runs (18 atoms): 36 s (175 k-points, 5 steps) and 82 s (324 k-points, 4 steps) on 4 vCPUs (Intel Xeon).", "r²SCAN relaxation, 2 runs (36 atoms, 100 k-points, spin-polarised, 5 steps): 90 s to 1.9 min each on 16 vCPUs (AMD EPYC).", "r²SCAN relaxation, 2 runs (36 atoms, 180 k-points, spin-polarised): 7 s (3 steps) and 14 s (5 steps) on one H100 GPU.", "r²SCAN single point with band energies (36 atoms, 180 k-points, bands at 48 k-points, spin-polarised): 7 s on one H100 GPU.", "Together these used 3.9 vCPU-hours and 36 s of an H100."]}}